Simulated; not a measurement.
{"formula": "BaYCuSeS2", "space_group": "Cmcm", "property": "refractive index and optical absorption", "method": {"name": "r²SCAN by independent particles, moved to HSE06's gap, without excitons, local fields, phonons or spin–orbit coupling", "program": "dft", "known_error": "In our tests on 54 crystals with direct gaps over 1.2 eV, it missed the refractive index measured below the gap by 3% on average, while Abbe numbers were about a quarter too high, and absorption near the edge was often only half the measured."}, "notes": ["The onsets share the error of HSE06's gap. In our tests on 80 compounds of Cu or Ag, HSE06 missed the measured gap by 0.35 eV on average, and was usually too narrow.", "Coordinates of k are in the reciprocal axes of the conventional cell.", "The remaining notes are on the crystal's structure and ground state.", "r²SCAN puts Cu's and Ag's filled d levels too high, so such a compound's gap is typically 0.6 to 1.1 eV too narrow, and can close."], "values": {"refractive_index_at_long_wavelengths": 2.43, "electronic_permittivity": 5.9, "refractive_index_at_589_nm": 2.59, "refractive_index_at_589_nm_by_polarisation": {"along a": 2.62, "along b": 2.53, "along c": 2.61}, "birefringence_at_long_wavelengths": 0.077, "birefringence_at_589_nm": 0.091, "abbe_number": null, "onset_of_direct_absorption_at_1_per_μm_eV": 2.66, "onset_above_band_gap_eV": 0.68, "onset_of_direct_absorption_at_10_per_μm_eV": 3.88, "direct_absorption_at_589_nm_per_μm": 0, "efficiency_of_an_ideal_solar_cell_0.5_μm_thick_by_direct_absorption_percent": 7.5}, "structure": {"cell": {"a": 4.056, "b": 13.781, "c": 10.526}, "sites": [["Ba", "4c", 0, 0.2439, 0.25], ["Y", "4a", 0, 0, 0], ["Cu", "4c", 0, 0.532, 0.25], ["Se", "4c", 0, 0.9259, 0.25], ["S", "8f", 0, 0.3732, 0.5679]], "relaxed_in": "r²SCAN", "starting_structure": "a calculated one from the Open Quantum Materials Database"}, "ground_state": {"method": "r²SCAN", "program": "dft", "energy_above_hull_meV_per_atom": 21, "magnetic_order": "none"}, "notes_on_the_results": {"notes": ["Every transition is moved up by 0.69 eV, which makes the least direct gap 2.18 eV, as in HSE06. The band gap in HSE06 is 1.98 eV, and without phonons nothing is absorbed between the two.", "The transition across r²SCAN's least direct gap, at the zone-boundary point k = (0, 1, 0), is forbidden or nearly so: its Kane energy 2|p|²/m is under 0.01 eV. The first transition at that point whose mean Kane energy is 1 eV or more lies 1.80 eV higher.", "Direct absorption that is under 1 per μm, but can still matter in a thick piece, begins at the least direct gap of 2.18 eV.", "Some polarisation reaches 1 per μm at 2.62 eV, and at 3.09 eV all of them do, a spread of 0.47 eV. By axis, it is first reached at 2.66 eV along a, 2.62 eV along b and 3.09 eV along c.", "Up to 9 eV, the mean ε₂, smoothed, has peaks of 11 at 4.3 eV and 8.0 at 7.7 eV.", "The mean index rises by 0.1524 from 656 to 486 nm, for an Abbe number of 10.4, which doesn't count, since the crystal absorbs at or near those wavelengths.", "Sunlight (AM1.5G) offers 15.0 mA/cm² above the band gap of 1.98 eV, of which a film 500 nm thick on a mirror, with no reflection at its front, absorbs 4.9 by direct transitions. With only the radiative loss of a perfect absorber with that gap, a film's efficiency would be 7.5%."]}, "run_times": {"this_property": ["HSE06 single point with band energies (12 atoms, 81 k-points, bands at 4 k-points): 52 s on 16 vCPUs (AMD EPYC).", "r²SCAN single point with independent-particle optics, 2 runs (12 atoms, 81 k-points): 24 s (1 k-point for the optics, 39 empty bands) and 9.5 min (75 empty bands) on 4 vCPUs (AMD EPYC).", "Together these used 53 vCPU-minutes."]}}